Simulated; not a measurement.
{"formula": "SrBiCuTe3", "space_group": "P2_1/m", "property": "spin–orbit splittings at the band edges", "method": {"name": "r²SCAN with spin–orbit coupling", "program": "dft", "known_error": "In our tests on 11 semiconductors with no atom heavier than tellurium, r²SCAN's split-off energies were typically 5% under the measured ones (in Carrier and Wei, arXiv:cond-mat/0403409), while its gaps are usually too narrow, and its spin splittings have had only one test against measurement (Sakano et al., arXiv:1205.3005)."}, "notes": ["The bands, and so the gap, were made self-consistent with spin–orbit coupling, with no atom moved.", "The crystal has an inversion, which with time reversal keeps every level twofold, so no band's spins are split.", "Coordinates of k are in the reciprocal axes of the conventional cell.", "The remaining notes are on the crystal's structure and ground state.", "The ground state's two gaps alone don't show whether spin–orbit coupling has inverted the bands.", "r²SCAN+rVV10 puts Cu's and Ag's filled d levels too high, so such a compound's gap is typically 0.6 to 1.1 eV too narrow, and can close.", "With spin–orbit coupling a gap in r²SCAN+rVV10 is usually too narrow, unless the bands are inverted, so it needn't be nearer the real one than the gap without."], "caution": "Some of these results are doubtful; see the notes after them.", "structure": {"cell": {"a": 9.315, "b": 4.356, "c": 9.525, "beta": 102.33}, "sites": [["Sr", "2e", 0.1707, 0.25, 0.2459], ["Bi", "2e", 0.6636, 0.25, 0.1532], ["Cu", "2e", 0.0657, 0.25, 0.5653], ["Te", "2e", 0.1057, 0.25, 0.8684], ["Te", "2e", 0.5696, 0.25, 0.8191], ["Te", "2e", 0.7808, 0.25, 0.4834]], "relaxed_in": "r²SCAN+rVV10", "starting_structure": "a calculated one from the Alexandria database"}, "values": {"r²SCAN_gap_without_the_coupling_eV": 0.8, "r²SCAN_gap_with_the_coupling_eV": 0.12, "valence_top_at": "zone-boundary point k = (0, 0, 0.5)", "conduction_bottom_at": "zone-boundary point k = (0.5, 0, 0)", "valence_spin_splitting_meV": 0, "valence_spin_splitting_coefficient_α_eV_Å": 0, "conduction_spin_splitting_meV": 0, "conduction_spin_splitting_coefficient_α_eV_Å": 0}, "ground_state": {"method": "r²SCAN+rVV10", "program": "dft", "energy_above_hull_meV_per_atom": 53, "magnetic_order": "none"}, "notes_on_the_results": {"notes": ["In so narrow a gap the coupling may have inverted the bands, which this calculation doesn't check.", "Without the coupling, neither edge is a threefold level that lies clear of the other bands, so no split-off energy is given."]}, "run_times": {"this_property": ["r²SCAN single point, 2 runs (12 atoms): 9 s (24 k-points) and 24 s (100 k-points) on 4 vCPUs (AMD EPYC).", "r²SCAN single point with band energies, 2 runs (12 atoms, 72 k-points): 11 s (bands at 28 k-points) and 23 s (bands at 125 k-points) on 16 vCPUs (AMD EPYC).", "r²SCAN+SOC single point with band energies (12 atoms, 36 k-points, with a search for the band edges over many further k-points): 23 s on 16 vCPUs (AMD EPYC).", "Together these used 17 vCPU-minutes."]}}